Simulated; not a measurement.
{"formula": "Sr6SbSe4", "space_group": "Cmcm", "property": "band gap", "method": {"name": "HSE06, without phonons or spin–orbit coupling", "program": "dft", "known_error": "We have no test on such magnets, and in our tests on 44 magnetic insulators of 3d metals HSE06 missed the measured gap by 0.7 eV on average."}, "notes": ["The least direct gap is taken within one spin.", "HSE06's band edges were sought on its k-mesh, at points where the ground state's bands lie at or near their edges, and where its own levels pointed to a narrower gap. So a place that symmetry doesn't fix is usually taken from those bands, and is only rough.", "HSE06 with spin–orbit coupling isn't set up here for magnets.", "Spin–orbit coupling, which is left out, may change this gap.", "Coordinates of k are in the reciprocal axes of the conventional cell.", "The remaining notes are on the crystal's structure and ground state.", "r²SCAN+rVV10 can give a metal moments that are too large, or that the real one lacks, and can choose the wrong order."], "caution": "The crystal's structure or ground state is in some doubt; see the notes after the results.", "structure": {"cell": {"a": 4.493, "b": 14.499, "c": 22.288}, "sites": [["Sr", "4a", 0, 0, 0], ["Sr", "4c", 0, 0.1703, 0.25], ["Sr", "8f", 0, 0.2715, 0.5866], ["Sr", "8f", 0, 0.4559, 0.1659], ["Sb", "4c", 0, 0.838, 0.25], ["Se", "8f", 0, 0.0925, 0.1226], ["Se", "8f", 0, 0.3621, 0.0421]], "relaxed_in": "r²SCAN+rVV10", "starting_structure": "a calculated one from the Alexandria database"}, "values": {"band_gap_eV": 0.19, "gap_type": "between opposite spins", "valence_top_at": "near k = (0.07, 1, 0)", "conduction_bottom_at": "zone-boundary point k = (0, 1, 0)", "least_direct_gap_eV": 0.31, "least_direct_gap_at": "zone-boundary point k = (0, 1, 0)", "band_gap_with_spin_orbit_eV": null}, "ground_state": {"method": "r²SCAN+rVV10", "program": "dft", "energy_above_hull_meV_per_atom": 45, "band_gap_eV": 0.0, "band_gap_with_spin_orbit_eV": 0.0, "magnetic_order": "ferromagnetic", "kind_of_order_is_decided_in_this_method": false}, "notes_on_the_results": {"notes": ["The valence top is in the majority spin, and the conduction bottom in the other.", "At their nearest, the two edges' k-points lie 0.09 Å⁻¹ apart.", "The remaining notes are on the crystal's structure and ground state.", "The magnetic order is undecided, since a rougher run with opposed spins, which are slight within the atomic spheres, ended near or below parallel spins and wasn't followed up.", "The ground state's bands, in r²SCAN+rVV10, touch or overlap only slightly, and that functional can close a real gap."]}, "run_times": {"this_property": ["HSE06 single point with band energies, 3 runs (22 atoms, 20 k-points, bands at 4 k-points, spin-polarised): 1.7 to 2.3 min each on 32 vCPUs (Intel Xeon), summing to 5.8 min."]}}